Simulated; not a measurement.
{"formula": "CrCoAs2", "space_group": "Pmn2_1", "property": "magnetic moments under pressure", "method": {"name": "r²SCAN, from cells of slightly less and more volume with the shape and atoms relaxed, at 0 K", "program": "dft", "known_error": "In our tests of r²SCAN on three strongly magnetic metals, the net moment's fall with pressure was within 12% of the measured one in two of them, but three times too small in YFe₂, and in 29 crystals whose d ln m/d ln V was 1 or more, another meta-GGA found no magnetic order in half, and typically differed by a factor of two in the rest."}, "notes": ["The remaining notes are on the crystal's structure and ground state.", "r²SCAN puts the magnetic metals Cr, Fe and Co too low in energy beside many of their compounds, so one that has been made can seem unstable, most of all where that element is among its competing phases.", "r²SCAN can give a metal moments that are too large, or that the real one lacks, and can choose the wrong order."], "values": {"log_moment_slope_with_log_volume": 1.29, "hydrostatic_bulk_modulus_GPa": 89.0}, "structure": {"cell": {"a": 3.671, "b": 5.265, "c": 6.255}, "sites": [["Cr", "2a", 0, 0.2457, 0], ["Co", "2a", 0, 0.7474, 0.0396], ["As", "2a", 0, 0.0372, 0.3587], ["As", "2a", 0, 0.5092, 0.6788]], "relaxed_in": "r²SCAN", "starting_structure": "a calculated one from the Open Quantum Materials Database"}, "ground_state": {"method": "r²SCAN", "program": "dft", "energy_above_hull_meV_per_atom": 48, "magnetic_order": "ferromagnetic"}, "notes_on_the_results": {"notes": ["With 2% less and more volume (steps of 0.02 in ln V), and the shape and atoms relaxed, in the same magnetic order, the pressure changes by +1.90 and −1.66 GPa, which is a bulk modulus of 89.0 GPa. Each 1% of volume changes a by 0.44%, b by 0.09% and c by 0.47%.", "The integral of the spin density's size, which is 1.11 μB per atom, changes by −2.43% when squeezed and by +2.73% when stretched, so d ln m/d ln V is 1.29. The net moment changes by −0.073 and +0.096 μB per formula unit."]}, "run_times": {"this_property": ["r²SCAN relaxation in a fixed cell, 8 runs (8 atoms, 700 k-points, spin-polarised): from 24 s (3 steps) to 2.7 min (4 steps) on 16 vCPUs, summing to 7.4 min."]}}